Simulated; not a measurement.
{"formula": "MgNiO2", "space_group": "I4_1/amd", "property": "band gap", "method": {"name": "HSE06, without phonons or spin–orbit coupling", "program": "dft", "known_error": "In our tests on 44 magnetic insulators of 3d metals, HSE06 missed the measured gap, mostly an edge of absorption, by 0.7 eV on average, and was usually too wide."}, "notes": ["Whether the gap is direct is judged in the zone of the magnetic cell, which is twice as large as the crystal's primitive cell and folds its bands.", "Excitations within a partly filled d shell can absorb light far below this gap.", "The remaining notes are on the crystal's structure and ground state.", "r²SCAN+U can choose the wrong magnetic order, or give one to a crystal that really has none."], "structure": {"origin_choice": 2, "cell": {"a": 4.191, "c": 8.371}, "sites": [["Mg", "4a", 0, 0.75, 0.125], ["Ni", "4b", 0, 0.25, 0.375], ["O", "8e", 0, 0.25, 0.1244]], "relaxed_in": "r²SCAN+U (U = 2.4 eV on Ni)", "starting_structure": "a calculated one from the Alexandria database"}, "values": {"band_gap_eV": 5.0, "gap_type": "indirect", "least_direct_gap_eV": 5.25, "sizes_of_the_largest_moments_within_atomic_spheres_μB": {"Ni": 1.68}}, "ground_state": {"method": "r²SCAN+U", "program": "dft", "energy_above_hull_meV_per_atom": 0, "band_gap_eV": 3.85, "magnetic_order": "antiferromagnetic"}, "run_times": {"this_property": ["HSE06 single point with band energies (16 atoms, 40 k-points, bands at 8 k-points, spin-polarised): 27 s on 16 vCPUs (AMD EPYC)."]}}